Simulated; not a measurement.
{"formula": "C5H4N6O4", "space_group": "Pca2_1", "property": "orbital make-up of the electronic states", "method": {"name": "r²SCAN+rVV10, with Löwdin's projections of the states", "program": "our DFT code", "known_error": "In our tests on 61 crystals, our DFT code and VASP agreed within 0.05 eV on a centre and 1 point on a share nine times in ten, but another choice of orbitals often changes a share by 10 to 60% of itself, and typically moves a centre by 0.1 eV, or by 0.3 for an early metal's d and 0.7 for a metal's p."}, "notes": ["Our DFT code projects the states on free atoms' orbitals, made orthogonal by Löwdin's method, and our own script averages over energy, so counts and shares are approximate.", "A shell's centre is the mean energy of the middle 80% of its filled states, over all its element's atoms, and its marks are the means around their 10% and 90% points. Its count includes its share of the bonds, so a formally empty shell has one too.", "What a shell has below the lowest energy that is counted, as in the 2s bands of N, O and F, is left out, so its count can be short.", "Energies are from the valence-band top, and states are counted down to −12 eV. A shell may have gaps between its marks, so its centre is a mean and needn't be a level. Weight in a distant band can pull a mark far out, and the centre too.", "The shares of the highest filled and the lowest empty state are means over any states that are degenerate with them. Those within 0.3 eV can differ, since a flatter band nearby can outweigh that state.", "The rest of the states lies in shells that aren't named, such as most elements' outer s, or in no orbital, as between the atoms.", "The remaining notes are on the crystal's structure and ground state.", "In a crystal of molecules, the gap in r²SCAN+rVV10 was typically 35 to 45% narrower than by G₀W₀ in our tests."], "structure": {"cell": {"a": 8.072, "b": 7.252, "c": 13.737}, "sites": [["C", "4a", 0.105, 0.2324, 0], ["C", "4a", 0.1323, 0.9558, 0.1191], ["C", "4a", 0.1395, 0.7553, 0.228], ["C", "4a", 0.1659, 0.0563, 0.0306], ["C", "4a", 0.1701, 0.5972, 0.2922], ["H", "4a", 0.0992, 0.7197, 0.5954], ["H", "4a", 0.0533, 0.5349, 0.3147], ["H", "4a", 0.2346, 0.6422, 0.3579], ["H", "4a", 0.2538, 0.4964, 0.7545], ["O", "4a", 0.0288, 0.8831, 0.2552], ["O", "4a", 0.0551, 0.6017, 0.9771], ["O", "4a", 0.1202, 0.4038, 0.5977], ["O", "4a", 0.2241, 0.1296, 0.3954], ["N", "4a", 0.0048, 0.6627, 0.5525], ["N", "4a", 0.0236, 0.4772, 0.5401], ["N", "4a", 0.0248, 0.0166, 0.1827], ["N", "4a", 0.1737, 0.2756, 0.9169], ["N", "4a", 0.2077, 0.7941, 0.1446], ["N", "4a", 0.2303, 0.9966, 0.4648]], "relaxed_in": "r²SCAN+rVV10", "starting_structure": "a measured one from the Crystallography Open Database"}, "values": {"filled_shells": {"C 2p": {"electrons_per_atom": 2.4, "centre_eV": -5.1, "lower_mark_eV": -9.9, "upper_mark_eV": -1.5}, "H 1s": {"electrons_per_atom": 0.6, "centre_eV": -5.04, "lower_mark_eV": -9.4, "upper_mark_eV": -2.7}, "O 2p": {"electrons_per_atom": 4.2, "centre_eV": -3.98, "lower_mark_eV": -8.7, "upper_mark_eV": -0.8}, "N 2p": {"electrons_per_atom": 3.0, "centre_eV": -4.06, "lower_mark_eV": -9.1, "upper_mark_eV": -0.7}}, "shares_within_0.3_eV_of_the_valence_band_top_percent": {"N 2p": 44, "O 2p": 34, "C 2p": 19, "the rest": 2}, "shares_within_0.3_eV_of_the_conduction_band_bottom_percent": {"N 2p": 52, "O 2p": 34, "C 2p": 11, "the rest": 3}, "shares_of_the_highest_filled_state_percent": {"N 2p": 43, "O 2p": 37, "C 2p": 18, "the rest": 2}, "shares_of_the_lowest_empty_state_percent": {"N 2p": 56, "O 2p": 30, "C 2p": 11, "the rest": 3}}, "ground_state": {"method": "r²SCAN+rVV10", "program": "our DFT code", "energy_above_hull_meV_per_atom": 594, "magnetic_order": "none"}, "notes_on_the_results": {"notes": ["The remaining notes are on the crystal's structure and ground state.", "Its volume ends 5% smaller than in the measured structure from which it began. The calculation leaves out thermal and zero-point expansion."]}, "run_times": {"this_property": ["Our DFT code, r²SCAN+rVV10 single point with density of states (76 atoms, 36 k-points, 224-point k-mesh for the density of states): 8.0 min on 16 vCPUs (Intel Xeon)."]}}